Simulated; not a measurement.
{"formula": "K3AuH4", "space_group": "Pmmn", "property": "band gap", "method": {"name": "HSE06, without phonons or spin–orbit coupling, but for the values that name the coupling", "program": "dft", "known_error": "In our tests on 150 semiconductors to which it gave 1 to 4 eV, HSE06 missed the measured gap by 0.3 eV on average, and was up to about 1 eV too narrow in ionic ones."}, "notes": ["HSE06's band edges were sought on its k-mesh, at points where the ground state's bands lie at or near their edges, and where its own levels pointed to a narrower gap. So a place that symmetry doesn't fix is usually taken from those bands, and is only rough.", "The change that spin–orbit coupling makes to the gap is from HSE06 made self-consistent with it.", "Coordinates of k are in the reciprocal axes of the conventional cell."], "values": {"band_gap_eV": 3.01, "gap_type": "indirect", "valence_top_at": "near k = (0.17, 0.04, 0.03)", "conduction_bottom_at": "near k = (0.37, 0, 0.5)", "least_direct_gap_eV": 3.14, "least_direct_gap_at": "near k = (0.31, 0, 0.5)", "band_gap_with_spin_orbit_eV": 2.97, "least_direct_gap_with_spin_orbit_eV": 3.1}, "structure": {"origin_choice": 2, "cell": {"a": 5.808, "b": 8.596, "c": 5.92}, "sites": [["K", "2a", 0.25, 0.25, 0.1406], ["K", "4e", 0.25, -0.0003, 0.689], ["Au", "2b", 0.25, 0.75, 0.2471], ["H", "4e", 0.25, 0.5629, 0.1567], ["H", "4f", 0.5162, 0.25, 0.5354]], "relaxed_in": "r²SCAN", "starting_structure": "a calculated one from the Alexandria database"}, "ground_state": {"method": "r²SCAN", "program": "dft", "energy_above_hull_meV_per_atom": 29, "band_gap_eV": 2.56, "band_gap_with_spin_orbit_eV": 2.5, "magnetic_order": "none"}, "run_times": {"this_property": ["HSE06 single point with band energies, 2 runs (16 atoms, bands at 5 k-points): 7 s (18 k-points) and 11 s (32 k-points) on 16 vCPUs (AMD EPYC).", "HSE06+SOC single point with band energies (16 atoms, 18 k-points, bands at 5 k-points): 37 s on 16 vCPUs (AMD EPYC).", "Together these used 15 vCPU-minutes."]}}